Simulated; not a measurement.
{"formula": "BaFe4Sb2O12", "space_group": "I4/m", "property": "effective masses", "method": {"name": "r²SCAN+U without spin–orbit coupling or phonons, as the bare bands' conductivity masses, averaged over each edge's carriers at 300 K", "program": "The DFT code and BoltzTraP2 26.3.1"}, "notes": ["A carrier's mass is the harmonic mean over directions.", "The distance to the next band is the least at one k-point, among the states within 0.1 eV of the edge.", "The moments are held in their order, which a real crystal may have lost at 300 K. Another order, even of nearly the same energy, can halve or double a heavy mass.", "These masses can depend strongly on the U, and with the same U two codes differed by a quarter in one of our tests. Real carriers in such a crystal may hop as small polarons, which are left out.", "The remaining notes are on the crystal's structure and ground state.", "In our tests on oxides, the gap in r²SCAN with a U missed measured ones by 0.5 eV on average, and was about as often too wide as too narrow.", "r²SCAN+U can choose the wrong magnetic order, or give one to a crystal that really has none."], "caution": "Some of these results are doubtful; see the notes after them.", "values": {"electron_mass_mₑ": 8.7, "electron_masses_by_direction_mₑ": {"in the ab plane": 47, "along c": 3.3}, "electron_density_of_states_mass_mₑ": 9.9, "effective_density_of_conduction_states_at_300_K_per_cm3": 7.8e+20, "conduction_bottom_at": "Γ", "distance_to_the_next_conduction_band_of_its_spin_eV": 0.03, "hole_mass_mₑ": 5.6, "hole_masses_by_direction_mₑ": {"in the ab plane": 5.3, "along c": 6.3}, "hole_density_of_states_mass_mₑ": 5.0, "effective_density_of_valence_states_at_300_K_per_cm3": 2.8e+20, "valence_top_at": "Γ", "distance_to_the_next_valence_band_of_its_spin_eV": 0.02}, "structure": {"cell": {"a": 10.194, "c": 9.174}, "sites": [["Ba", "4e", 0, 0, 0.2219], ["Fe", "16i", 0.1482, 0.3374, 0.1657], ["Sb", "8h", 0.1684, 0.652, 0], ["O", "8h", 0.1535, 0.1965, 0], ["O", "8h", 0.1585, 0.4609, 0], ["O", "16i", 0.0427, 0.67, 0.165], ["O", "16i", 0.1523, 0.2011, 0.3371]], "relaxed_in": "r²SCAN+U (U = 2.5 eV on Fe)", "starting_structure": "a guess, made by putting other elements into another crystal's structure, and relaxing or resizing it with learned potentials"}, "ground_state": {"method": "r²SCAN+U", "program": "dft", "energy_above_hull_meV_per_atom": 11, "magnetic_order": "antiferromagnetic"}, "notes_on_the_results": {"on_the_method": {"known_error": "We have no test on magnets or on bands as narrow as its electrons' and holes', whose masses depend strongly on the functional and the U, and whose real carriers often hop as small polarons."}}, "run_times": {"this_property": ["r²SCAN+U single point with band energies, 7 runs (38 atoms, 96 k-points, spin-polarised): from 62 s (bands at 20 k-points) to 5.1 min (bands at 130 k-points) on 16 vCPUs (AMD EPYC), summing to 23 min.", "BoltzTraP2, band interpolation and Boltzmann transport (38 atoms, 40 bands, 157 irreducible k-points): 13 s on 4 vCPUs (AMD EPYC).", "Together these used 6.3 vCPU-hours."]}}